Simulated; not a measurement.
{"fragment": "Al(CH2CHCH2)(C2H5)2", "formula": "AlC7H15", "face": "NiAl(100)", "about": "Part of a network of reactions for the thermal atomic layer deposition of NiAl on itself. The slab was cut from the crystal at rev-vdW-DF2's lattice (a = 2.881 Å), and is 8.6 Å thick, with its lowest 57% of atoms held and Al outermost. In rev-vdW-DF2 its surface energy is 26% above that of the lowest face that was tried, (110), at chemical potentials midway between those of the film's equilibria with its two neighbouring solids. In rev-vdW-DF2's tests of this slab with Cl, CO and an adatom, a finer k-mesh than the energies' moved an energy of adsorption by up to 0.02 eV (1.4%), a wider cell (where the site was the same) by 0.007 eV (0.4%), and more held layers by 0.03 eV (1.9%), where the percentages are of those energies' mean size.", "method": "Plane-wave PAW DFT. rev-vdW-DF2 made the structures and vibrations, from starts that learned potentials proposed, and r²SCAN+rVV10, optB88-vdW and RPBE are single points on those structures. optB88-vdW is close kin to rev-vdW-DF2, so their agreement shows little, and RPBE has no dispersion, so it binds large fragments too weakly. A star marks what is adsorbed. Each fragment is alone in its cell on a clean face, where a film that grows is crowded and rough. Energies are electronic, with no zero-point energy unless they say so. The slab is Al48Ni36, with its lowest 48 atoms held, in a cell of 1.00 nm² by 27.5 Å, with a dipole correction. Its k-mesh is 2×2 shifted for structures and 3×3 shifted for energies, which are extrapolated from a Gaussian smearing of 0.2 eV. Each energy had a search for lower electronic states. rev-vdW-DF2's also tested for a magnet, and the other methods have spin only where it found one. Free molecules and solids were relaxed in rev-vdW-DF2 too, in cells and meshes of their own, and each method has one cutoff for them and the slab. Atoms count as bonded within 1.22 times the sum of their covalent radii plus 0.1 Å, and hollows of different stacking aren't told apart. Wavenumbers are with the slab held still, so by the reduced mass the stretch of a bond to one of its atoms is too low, by up to about half where that atom is much the lighter.", "search": "The learned potential PET-MAD relaxed 112 starts, which were made by docking it at random sites. It then tried 96 changes to the lowest. Another learned potential relaxed 144 more starts. DFT relaxed 5 of the proposed structures.", "known_errors": ["Against 9 binding energies of H, O and small molecules on Ru, Rh and Ir, derived from measurements, the mean absolute error was 0.33 eV (29% of the mean size) in rev-vdW-DF2, 0.49 (43%) in r²SCAN+rVV10, 0.33 (29%) in optB88-vdW and 0.29 (25%) in RPBE. In rev-vdW-DF2, all of them were too strong. RPBE's error is mostly that of NH₃ and two alkanes, which it binds too weakly or not at all. In rev-vdW-DF2, 7 differences between them of over 0.2 eV (0.61 on average) were 25% off, and 100% had the right sign. So rev-vdW-DF2 missed our pass mark (0.2 eV and 25%, with differences under 50% off and 85% right in sign). Trends between faces are barely tested. No measured case had a halogen, a precursor or a large ligand, or was on Mo or a compound.", "In all 26 whole reactions that were checked against tabulated enthalpies (of metal halides, carbonyls and RuO₄), all four methods put the way from the gaseous precursor to the film too far uphill, by a mean 1.6 to 1.9 eV a molecule (47% to 57% of the mean size). Their spread doesn't show this error, and how it's shared among the steps is unknown.", "A random 75 early fragments were searched again, about three times as hard and from another seed. In rev-vdW-DF2 that found a state over 0.1 eV lower (3% of a mean formation energy) in 6 of them, by at most 0.8 eV. The larger ones among them had had about 50 to 65 starts on PET-MAD, where later ones have 112."], "first_starts_that_became_something_else_on_PET-MAD": {"Al(CH2CHCH2)(C2H5)* + C2H5*": 16, "Al(C2H5)* + CH2CHCH2* + C2H5*": 10, "Al(C2H5)2* + CH2CHCH2*": 5}, "adsorption_energy_eV": {"reaction": "Al(CH2CHCH2)(C2H5)2(g) → Al(CH2CHCH2)(C2H5)2*", "rev-vdW-DF2": -2.78, "r²SCAN+rVV10": -2.91, "optB88-vdW": -2.89, "RPBE": -1.22, "range": "1.69 eV, 69% of their mean size (0.13 eV without RPBE)", "signs": "agree"}, "formation_energy_eV": {"reaction": "Al(solid) + 7 CH4(g) → Al(CH2CHCH2)(C2H5)2* + 6.5 H2(g)", "rev-vdW-DF2": 3.38, "r²SCAN+rVV10": 3.87, "optB88-vdW": 3.05, "RPBE": 5.73, "range": "2.68 eV, 67% of their mean size (0.82 eV without RPBE)", "signs": "agree"}, "desorption": {"about": "Whole, by detailed balance with an ideal gas, assuming that every collision sticks with no barrier, on 15 sites a nm². It may react sooner. The adsorbate's atoms vibrate harmonically on a rigid slab, with imaginary modes and those under 50 cm⁻¹ raised to that, which understates the entropy of what is loosely bound.", "°C": [200, 300, 400], "rev-vdW-DF2_zero_point_change_on_adsorbing_eV": -0.05, "free_energy_of_adsorption_at_10_Pa_eV": {"rev-vdW-DF2": [-1.29, -0.97, -0.65], "r²SCAN+rVV10": [-1.43, -1.11, -0.79], "optB88-vdW": [-1.4, -1.08, -0.76], "RPBE": [0.27, 0.59, 0.9]}, "log10_rate_constant_per_s": {"rev-vdW-DF2": [-9.9, -4.7, -1.1], "r²SCAN+rVV10": [-11.4, -5.9, -2.1], "optB88-vdW": [-11.0, -5.7, -1.9], "RPBE": [6.7, 9.0, 10.5], "range": [18.1, 14.9, 12.6], "range_without_RPBE": [1.5, 1.2, 1.0]}}, "in_rev-vdW-DF2": {"bonded": "Al to 2 Al; C to 1 Al (×3)", "bonds_to_the_slab_Å": {"Al1–Al(s)": [2.63, 2.94], "C9–Al(s)": [2.13], "C16–Al(s)": [2.02], "C21–Al(s)": [2.02]}, "own_bonds_Å": {"Al1–C2": 1.99, "C2–C5": 1.53, "Al1–C9": 2.38, "C9–C12": 1.53, "Al1–C19": 2.01, "C16–C19": 1.53, "C19–C21": 1.53}, "bader_charge_e": "not given, as its basins were doubtful", "work_function_eV": {"clean": 4.22, "with_it": 4.11}, "largest_move_of_a_slab_atom_Å": 0.24, "wavenumbers_cm-1": "50 69 82 96 110 117 138 159 165 203 211 231 241 253 278 306 369 384 444 471 538 552 561 591 605 661 842 866 894 920 938 945 983 984 994 1009 1051 1115 1157 1160 1162 1167 1213 1222 1347 1356 1362 1382 1390 1406 1425 1431 1436 1447 2760 2786 2800 2829 2834 2892 2893 2895 2903 2927 2930 2946 2951 2961 2976", "structure_Å": "Al1 0.00 0.00 2.44; C2 -1.28 0.00 3.97; H3 -1.07 -0.94 4.49; H4 -0.99 0.80 4.68; C5 -2.78 0.08 3.66; H6 -3.06 1.01 3.14; H7 -3.41 0.04 4.57; H8 -3.10 -0.75 3.01; C9 0.61 2.29 2.27; H10 1.01 1.66 3.09; H11 1.50 2.93 2.12; C12 -0.54 3.15 2.84; H13 -0.35 3.44 3.88; H14 -0.64 4.09 2.26; H15 -1.51 2.63 2.81; C16 3.01 -0.05 2.20; H17 3.13 0.93 2.70; H18 3.95 -0.61 2.41; C19 1.81 -0.83 2.74; H20 1.89 -0.90 3.85; C21 1.73 -2.24 2.14; H22 2.67 -2.81 2.33; H23 0.91 -2.83 2.59; Al(s) -0.95 -0.56 0.05; Al(s) 0.58 1.82 0.20; Al(s) 3.09 0.22 0.19; Al(s) 1.50 -2.19 0.14"}, "doubts": ["Some of these results are doubtful; see the notes after them."], "notes_on_the_results": {"doubts": ["In DFT 1 of its 5 starts didn't stay whole, and the lowest of those became Al(C2H5)2* + CH2CHCH2*, so this minimum may be a high and short-lived one, whose energy is no guide to how strongly the face binds it."]}, "run_times": ["a search for a fragment's poses with the learned potential PET-MAD (107 atoms): 1,380 s on 16 vCPUs (AMD EPYC).", "relaxations with a learned potential, and not DFT (107 atoms): 30 s on one shared H100.", "rev-vdW-DF2 relaxation of a slab, 6 runs (84 to 107 atoms): 53 to 651 s each on 16 vCPUs (AMD EPYC, Intel Xeon).", "rev-vdW-DF2 single point on a slab, with a search for lower electronic states, 3 runs (84 to 107 atoms): 37 to 288 s each on 16 vCPUs (AMD EPYC, Intel Xeon).", "r²SCAN+rVV10 single point on a slab, with a search for lower electronic states, 2 runs (84 to 107 atoms): 130 to 206 s each on 16 vCPUs (AMD EPYC, Intel Xeon).", "optB88-vdW single point on a slab, with a search for lower electronic states, 2 runs (84 to 107 atoms): 53 to 73 s each on 16 vCPUs (AMD EPYC, Intel Xeon).", "RPBE single point on a slab, with a search for lower electronic states, 2 runs (84 to 107 atoms): 42 to 44 s each on 16 vCPUs (AMD EPYC, Intel Xeon).", "rev-vdW-DF2 force constants of an adsorbate by finite differences in the DFT code, 4 runs (107 atoms): 393 to 968 s each on 16 vCPUs (AMD EPYC, Intel Xeon)."]}